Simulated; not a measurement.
{"formula": "EuAl2Se4", "space_group": "Cccm", "property": "lattice thermal conductivity", "of": {"temperature_K": 300}, "method": {"name": "the phonons' Boltzmann equation with three-phonon, four-phonon and isotope scattering but none by spins, and wave-like tunnelling between branches, on forces from r²SCAN+rVV10", "program": "The DFT code, phono3py 4.13 and FourPhonon 1.3, with our own scripts for the force constants", "known_error": "In our test of r²SCAN near 300 K on 44 crystals that are bonded in three dimensions, it lay typically 13% above single crystals' measured values and 50% above polycrystals', and one in ten was off by a factor of 2. None of those was a metal or a magnet, or held hydrogen."}, "notes": ["The crystal is taken as perfectly ordered, and any mixing of its elements on one kind of site, as in a solid solution, would usually lower the conductivity, and greatly if their masses differ widely.", "The conductivity is a mean over directions, for the perfect lattice as it is at 0 K, whether or not that survives to this temperature.", "The force constants were fitted to the forces in 100 randomly displaced supercells, with Born charges found by perturbation theory with PBEsol+U, on the crystal as relaxed in that, with a U of 8.8 eV on Eu.", "The forces are those of the ferromagnetic state that was calculated, at 0 K. Heat that the spins carry is left out, and so is their scattering of phonons. That scattering would lower the lattice's part, above all where the spins are disordered. In our test at 300 K, MnF₂, MnO and MnTe, and NiO and Fe₂O₃ with a U, came out at 0.7 to 1.4 times their measured conductivities, but Cr₂O₃ at 3.4 times.", "The strongest bonds set the cubic forces' share, which says little of a loosely held atom.", "The carriers' medians are weighted by the heat that each mode carries, and that of the free path needn't be the product of the other two. These medians follow whichever modes still carry the heat, so more scattering can raise them.", "The carriers' speed along a direction is only its part that way, and the figures that name no direction are of the mean.", "Branches are counted from the lowest at each wavevector.", "The phonons' mesh has 550 wavevectors, and a listed mode's share of the heat is that of all its equivalent wavevectors together. The modes nearest Γ also stand for the longer waves that the mesh misses, so their shares, and those of the lowest frequencies, depend on the mesh.", "Tunnelling between branches is in the conductivity, and is left out of the shares of the heat and of the medians.", "An element's sites are numbered in the order in which the structure lists them.", "The heat capacity and the diffusivity too are the vibrations' alone.", "Wavevectors q are in the reciprocal axes of the conventional cell.", "The remaining notes are on the crystal's structure and ground state.", "r²SCAN can make the volume of a compound of divalent Eu 5% too small.", "r²SCAN puts europium's filled 4f states too high, so the real gap may be much wider than r²SCAN's.", "r²SCAN+rVV10 can choose the wrong magnetic order, or give one to a crystal that really has none."], "caution": "The crystal's structure or ground state is in some doubt; see the notes after the results.", "structure": {"cell": {"a": 6.209, "b": 10.79, "c": 10.825}, "sites": [["Eu", "4a", 0, 0, 0.25], ["Al", "8l", 0.0012, 0.2595, 0], ["Se", "8k", 0.25, 0.25, 0.1692], ["Se", "8l", 0.236, 0.9187, 0]], "relaxed_in": "r²SCAN+rVV10", "starting_structure": "a calculated one from the Materials Project"}, "values": {"conductivity_W_per_m_K": 2.4, "conductivity_by_axis_W_per_m_K": {"a": 3.8, "b": 1.8, "c": 1.7}, "isotopically_pure_conductivity_W_per_m_K": 2.5, "conductivity_in_100_nm_grains_W_per_m_K": 1.8, "conductivity_by_axis_within_one_100_nm_grain_W_per_m_K": {"a": 2.8, "b": 1.4, "c": 1.1}, "frequency_below_which_heat_is_carried_in_100_nm_grains_cm-1": {"50%": 59, "90%": 188}, "percent_of_heat_by_the_lowest_three_branches_in_100_nm_grains": 42, "lattice_thermal_diffusivity_mm2_per_s": 1.6, "isochoric_heat_capacity_MJ_per_m3_K": 1.47, "heat_carriers": {"median_free_path_nm": 17, "median_speed_km_per_s": 1.9, "median_lifetime_ps": 9.1, "percent_of_heat_capacity_that_carries_half_the_heat": 1.6}, "heat_carriers_along_the_best_direction": {"median_speed_km_per_s": 1.5, "median_lifetime_ps": 8.0, "percent_of_heat_capacity_that_carries_half_the_heat": 1.8}, "heat_carriers_along_the_worst_direction": {"median_speed_km_per_s": 1.5, "median_lifetime_ps": 13, "percent_of_heat_capacity_that_carries_half_the_heat": 0.39}, "frequency_below_which_heat_is_carried_cm-1": {"50%": 44, "90%": 159}, "percent_of_heat_by_frequency_cm-1": {"0 to 50": 58, "50 to 100": 23, "100 to 150": 8, "150 to 200": 5, "200 to 250": 0, "250 to 300": 0, "300 to 350": 2, "over 350": 4}, "percent_of_heat_by_branch": {"1": 16, "2": 20, "3": 19, "4": 4, "5": 5, "6": 2, "7 to 42": 33}, "modes_that_carry_the_most_heat": [{"branch": 3, "at": "q = (1/11, 0, 0)", "equivalent_wavevectors": 2, "frequency_cm-1": 23, "speed_km_per_s": 4.5, "lifetime_ps": 110, "percent_of_heat": 5.6}, {"branch": 2, "at": "q = (0, 0, 1/5)", "equivalent_wavevectors": 2, "frequency_cm-1": 14, "speed_km_per_s": 2.2, "lifetime_ps": 140, "percent_of_heat": 2.6}, {"branch": 1, "at": "q = (1/11, 0, 0)", "equivalent_wavevectors": 2, "frequency_cm-1": 11, "speed_km_per_s": 2.2, "lifetime_ps": 190, "percent_of_heat": 2.4}, {"branch": 3, "at": "q = (1/11, 0, 1/5)", "equivalent_wavevectors": 4, "frequency_cm-1": 30, "speed_km_per_s": 3.6, "lifetime_ps": 29, "percent_of_heat": 2.2}, {"branch": 2, "at": "q = (1/11, 1/5, 0)", "equivalent_wavevectors": 4, "frequency_cm-1": 19, "speed_km_per_s": 2.3, "lifetime_ps": 61, "percent_of_heat": 1.9}, {"branch": 2, "at": "q = (1/11, 0, 1/5)", "equivalent_wavevectors": 4, "frequency_cm-1": 19, "speed_km_per_s": 2.4, "lifetime_ps": 53, "percent_of_heat": 1.7}, {"branch": 3, "at": "q = (0, 0, 1/5)", "equivalent_wavevectors": 2, "frequency_cm-1": 22, "speed_km_per_s": 3.6, "lifetime_ps": 36, "percent_of_heat": 1.7}, {"branch": 3, "at": "q = (1/11, 1/5, 1/5)", "equivalent_wavevectors": 8, "frequency_cm-1": 36, "speed_km_per_s": 3.5, "lifetime_ps": 13, "percent_of_heat": 1.6}], "heat_capacity_weighted_anharmonic_linewidth_percent_of_frequency": 1.4, "cubic_forces_at_classical_thermal_displacements_percent_of_harmonic": 17, "four_phonon_percent_of_heat_carrying_phonons_scattering": 7, "tunnelling_percent_of_conductivity": 5}, "ground_state": {"method": "r²SCAN+rVV10", "program": "dft", "energy_above_hull_meV_per_atom": 0, "magnetic_order": "ferromagnetic", "kind_of_order_is_decided_in_this_method": false}, "notes_on_the_results": {"notes": ["The conductivity would be 8% higher without four-phonon scattering, and unchanged in the relaxation-time approximation.", "Our own correction for the longest sound waves, which phono3py's mesh samples poorly, gives 11% of the conductivity.", "The grains' walls are taken to scatter every phonon. The conductivity in grains includes 0.12 W/(m K) of tunnelling, which was calculated again with the walls' scattering added to the modes' widths. The values by axis within one grain include tunnelling.", "Tunnelling isn't calculated again for the mean values without four-phonon scattering and with one isotope of each element, but is held at 0.12 W/(m K).", "By the fitted force constants, the lowest optical mode at Γ is 43 cm⁻¹, moving the atoms mostly along a, with 84% of its kinetic energy on Eu and 16% on Se; and the lowest mode of the waves that double the cell, at q = (0, 0, 1/2), is 28 cm⁻¹, moving the atoms mostly along b, with 62% of its kinetic energy on Se (31% on Se1 and 30% on Se2) and 29% on Eu. Under 40 cm⁻¹ the fit can be off by tens of cm⁻¹, and can hide a weak instability. A mode can be low because its atoms are heavy, so these shares needn't show which atom is held most loosely.", "A separate calculation of its harmonic spectrum, by frozen waves, found no imaginary mode at its own wavevectors.", "The remaining notes are on the crystal's structure and ground state.", "The magnetic order is undecided, since the lowest states are too close to rank with confidence.", "The gap depends on the order: in r²SCAN+rVV10 and on the same k-points, another state, with opposed spins and no net moment, has a gap that is 0.14 eV wider."]}, "run_times": {"this_property": ["Drawing of randomly displaced supercells: 2 s on 4 vCPUs (AMD EPYC).", "r²SCAN+rVV10 single point, 104 runs (spin-polarised): from 21 s (42 atoms, 2×2×2 k-mesh) to 1.9 min (70 atoms, 12 k-points) on 16 vCPUs (AMD EPYC), summing to 93 min.", "PBEsol+U single point, 2 runs (14 atoms, spin-polarised): 16 s (32 k-points) and 34 s (108 k-points) on 4 vCPUs (AMD EPYC).", "PBEsol+U relaxation (14 atoms, 32 k-points, spin-polarised, 5 steps): 31 s on 4 vCPUs (AMD EPYC).", "PBEsol+U single point with band energies, 3 runs (14 atoms, 108 k-points, spin-polarised): from 14 s (bands at 14 k-points) to 25 s (bands at 57 k-points) on 16 vCPUs (AMD EPYC), summing to 55 s.", "PBEsol+U DFPT permittivity and Born charges with their ground state (14 atoms, 48 k-points, further k-points of its own for the field's response, spin-polarised): 52 s on 16 vCPUs (AMD EPYC).", "phono3py and FourPhonon, phonon Boltzmann transport with three-phonon scattering and randomly sampled four-phonon processes, after a fit of force constants to given forces (14 atoms, 550 three-phonon q-points): 5.1 min on 16 vCPUs (AMD EPYC).", "Together these used 27 vCPU-hours."]}}